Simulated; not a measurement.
{"formula": "CuAuSeS3", "space_group": "P2_1/m", "property": "surface energy and band edges", "of": {"face": "(0 0 1)", "termination": "S, with Cu at 0.09 Å beneath it as cut"}, "method": {"name": "r²SCAN on a slab, with HSE06 for the band edges that are marked so", "program": "dft", "known_error": "In our tests on ten faces, ionisation energies were on average 0.4 eV off in HSE06 and 0.8 in r²SCAN, and up to 1.1 and 1.7 too low (MgO), and seven faces' affinities 0.3 and 0.4 eV off on average, and up to 0.9 and 1.2; the surface energy is untested."}, "notes": ["The cut breaks 6.2 Cu–S (2.28 Å) bonds per nm², for the two new faces together.", "The slab is bare and stoichiometric. A learned potential (PET-OMat) chose its cut and starting positions, from which r²SCAN relaxed it, with its middle held. A reconstruction may have been missed.", "The values leave out spin–orbit coupling.", "The remaining notes are on the crystal's structure and ground state.", "r²SCAN puts Cu's and Ag's filled d levels too high, so such a compound's gap is typically 0.6 to 1.1 eV too narrow, and can close."], "structure": {"cell": {"a": 4.621, "b": 6.937, "c": 7.746, "beta": 96.67}, "sites": [["Cu", "2e", 0.4333, 0.25, 0.3497], ["Au", "2a", 0, 0, 0], ["Se", "2e", 0.6463, 0.25, 0.0762], ["S", "2e", 0.5919, 0.25, 0.6392], ["S", "4f", 0.1271, 0.5137, 0.3071]], "relaxed_in": "r²SCAN", "starting_structure": "a calculated one from the Open Quantum Materials Database", "slab": {"atoms": 36, "thickness_A": 23.1, "surface_cell": {"a": 4.62, "b": 6.94, "gamma": 90.0}}}, "values": {"surface_energy_J_per_m2": 0.25, "ionisation_energy_eV": 5.24, "electron_affinity_eV": 4.72, "ionisation_energy_hse06_eV": 5.69, "electron_affinity_hse06_eV": 4.64, "gap_at_face_eV": 0.52, "tensile_surface_stress_averaged_over_directions_N_per_m": -0.5, "outer_atoms_move_out_from_slab_middle_A": {"S": 0.05}}, "ground_state": {"method": "r²SCAN", "program": "dft", "energy_above_hull_meV_per_atom": 47, "magnetic_order": "none"}, "run_times": {"this_property": ["The learned potential PET-OMat, first guess at the structure, which DFT may not use (12 atoms): 9 s on 4 vCPUs (Intel Xeon).", "The learned potential PET-OMat, screening and relaxations of candidate slabs, 3 runs (at most 128 atoms): from 39 s (1 face) to 11 min (15 faces) on 16 vCPUs, summing to 14 min.", "r²SCAN relaxation in a fixed cell, 6 runs (cell with vacuum): from 23 s (36 atoms, 12 k-points, 7 steps) to 69 s (72 atoms, 8 k-points, 7 steps) on 16 vCPUs, summing to 3.9 min.", "r²SCAN single point, 7 runs (cell with vacuum): from 13 s (24 atoms, 35 k-points) to 52 s (60 atoms, 20 k-points) on 16 vCPUs, summing to 3.2 min.", "r²SCAN single point, 5 runs: from 21 s (12 atoms, 175 k-points) to 41 s (36 atoms, 6 k-points, cell with vacuum) on 4 vCPUs (Intel Xeon), summing to 2.3 min.", "r²SCAN single point with band energies, 3 runs (cell with vacuum): from 52 s (36 atoms, 35 k-points, bands at 22 k-points) to 81 s (72 atoms, 15 k-points, bands at 14 k-points) on 16 vCPUs, summing to 3.3 min.", "r²SCAN single point with band energies, 2 runs (12 atoms, bands at 1 k-point): 17 s (84 k-points) and 22 s (72 k-points) on 4 vCPUs (Intel Xeon).", "HSE06 single point with band energies (12 atoms, 72 k-points, bands at 5 k-points): 31 s on 16 vCPUs (AMD EPYC).", "HSE06 single point, 3 runs (cell with vacuum): from 46 s (24 atoms, 12 k-points) to 4.8 min (48 atoms, 6 k-points) on 16 vCPUs, summing to 8.6 min.", "Together these used 9.0 vCPU-hours.", "These runs were for 3 cuts of its faces together."]}}